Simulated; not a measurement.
{"fragment": "O3", "formula": "O3", "covered_by": "CO*, 10 in the cell, or 9.9 a nm²", "face": "Rh(111)", "about": "Part of a network of reactions for the thermal atomic layer deposition of Rh on itself. The slab was cut from the crystal at rev-vdW-DF2's lattice (a = 3.811 Å), and is 6.6 Å thick, with its lowest 50% of atoms held. In rev-vdW-DF2's tests of this slab with Cl, CO and an adatom, a finer k-mesh than the energies' moved an energy of adsorption by up to 0.01 eV (0.6%), a wider cell (where the site was the same) by 0.04 eV (2.1%), and more held layers by 0.06 eV (3.0%), where the percentages are of those energies' mean size. The clean slab has no moment in rev-vdW-DF2, but r²SCAN+rVV10 has a magnetic state that is 3 meV an atom lower, which isn't used.", "method": "Plane-wave PAW DFT in our DFT code. rev-vdW-DF2 made the structures and vibrations, from starts that learned potentials proposed, and r²SCAN+rVV10, optB88-vdW and RPBE are single points on those structures. optB88-vdW is close kin to rev-vdW-DF2, so their agreement shows little. RPBE has no dispersion, so it binds large fragments too weakly, to the slab and to each other. A star marks what is adsorbed. Energies are electronic, with no zero-point energy unless they say so. PET-MAD ran with D3 dispersion. The slab is Rh64, with its lowest 32 atoms held, in a cell of 1.01 nm² by 25 Å, with a dipole correction. Its k-mesh is 2×2 shifted for structures and 3×3 shifted for energies, which are extrapolated from a Gaussian smearing of 0.2 eV. Each energy had a search for lower electronic states. rev-vdW-DF2's also tested for a magnet, and the other methods have spin only where it found one. In a bond or a structure the slab's atoms are marked (s) and the layer's (l), and z is from the slab's highest atom under the layer alone. Atoms count as bonded within 1.22 times the sum of their covalent radii plus 0.1 Å, and hollows of different stacking aren't told apart. Wavenumbers are with the slab held still, so by the reduced mass the stretch of a bond to one of its atoms is too low, by up to about half where that atom is much the lighter. The layer is held still too, so the stretch of a heavy atom's bond to one of its light atoms can be several times too low. The layer's copies are spectators, and whatever the equation names is added to them. Every structure has that same count, which stay whole on the slab but are arranged anew, and its energy is taken against the layer alone, as its own search arranged it, which needn't be the lowest way. What is added can squeeze the spectators into the rest of a small cell, which can cost more than on a wide face at this coverage. Only a metal atom that is added, bare or in a complex, may bond to spectators, and not if one of its ligands is their like. Any other bond to one counts as another species, and so as another step. Whether such a layer would form, or last at a process's temperature, isn't tested here.", "the_layer_alone_in_rev-vdW-DF2": {"copies_by_their_bonds": {"C to 3 Rh": 6, "C to 2 Rh": 2, "C to 1 Rh": 2}}, "known_errors": ["Against 9 binding energies of H, O and small molecules on Ru, Rh and Ir, derived from measurements, the mean absolute error was 0.33 eV (29% of the mean size) in rev-vdW-DF2, 0.49 (43%) in r²SCAN+rVV10, 0.33 (29%) in optB88-vdW and 0.29 (25%) in RPBE. In rev-vdW-DF2, all of them were too strong. RPBE's error is mostly that of NH₃ and two alkanes, which it binds too weakly or not at all. In rev-vdW-DF2, 7 differences between them of over 0.2 eV (0.61 on average) were 25% off, and 100% had the right sign. So rev-vdW-DF2 missed our pass mark (0.2 eV and 25%, with differences under 50% off and 85% right in sign). Trends between faces are barely tested. No measured case had a halogen, a precursor or a large ligand, or was on Mo or a compound.", "That check is of clean faces. Among spectators only two values were checked, water's binding among O on Ru and CO's barrier to burning among O on Rh (with 0.44 of a layer, against the measured 0.5), and the mean absolute error was 0.18 eV (20% of the mean size) in rev-vdW-DF2, 0.33 (37%) in r²SCAN+rVV10, 0.18 (21%) in optB88-vdW and 0.27 (30%) in RPBE. These are too few for a pass.", "A lower arrangement may exist. A fragment that is no step's reactant has seldom had such a start.", "Of 161 random states and tops on covered faces, a search twice as long from another seed found one lower by over 0.1 eV for 29 (18%), by 1.12 eV at most, and only a higher one for 25. It found one for 1 of the 2 that had none.", "In 14 random cases with no spin in the narrower cells, VASP's r²SCAN+rVV10 gave the saddles' heights over their two ends within 0.008 eV of this program's on average (1.0% of their mean size), and 0.04 eV at worst."], "search": "The learned potential PET-MAD relaxed 56 starts, and then 32 changes to the lowest. The starts brought the free molecule down onto the layer or into a hole in it, or took its poses from the clean face, so a lower form may lie behind a barrier. Some were set aside, as it broke up (20 starts); it left the surface (2 starts). Another learned potential relaxed the lowest again. DFT relaxed 5 of the proposed structures.", "reaction": "O3(g) → O3*", "its_energy_eV": {"covered": {"rev-vdW-DF2": -2.09, "r²SCAN+rVV10": -2.53, "optB88-vdW": -2.21, "RPBE": -0.68, "range": "1.85 eV, 99% of their mean size (0.44 eV without RPBE)", "signs": "agree"}}, "entrance": "PET-MAD pressed the molecule through the layer onto the slab and lifted it off in several ways, and DFT relaxed only the highest point of the lowest one or two, with the height of its centre held and springs that keep its bonds from stretching far, which can raise it. A point whose layer then moved by over 0.8 Å is passed over, so the easiest way in may be lower. It lay 5.3 Å from the slab, and at -0.09 eV against the free molecule in rev-vdW-DF2. So no clear barrier over the gas was seen, but the potential may hide one further in.", "in_rev-vdW-DF2": {"bonded": "O to 2 Rh; O to 1 Rh", "bonds_to_the_slab_Å": {"O1–Rh(s)": [2.13, 2.13], "O3–Rh(s)": [1.99]}, "own_bonds_Å": {"O1–O2": 1.44, "O2–O3": 1.38}, "bader_charge_e": -0.67, "bader_charges_e": {"O1": -0.41, "O2": 0.07, "O3": -0.33}, "work_function_eV": {"the_layer_alone": 7.07, "with_it": 7.0}, "wavenumbers_cm-1": "133 147 194 286 344 353 419 626 820", "to_the_nearest_spectators_Å": ["O2–O(l) 2.75", "O2–O(l) 2.76", "O3–C(l) 3.14"], "structure_Å": "O1 0.00 0.00 1.55; O2 0.96 -0.56 2.46; O3 2.01 -1.17 1.82; Rh(s) -0.54 -1.21 -0.11; Rh(s) 0.78 1.08 -0.11; Rh(s) 2.13 -1.23 -0.16; O(l) 2.17 1.92 2.48; O(l) -0.58 -2.84 2.48; C(l) 2.13 -4.27 1.36"}, "notes": ["On the clean face it relaxed to O2* + O*."], "doubts": ["Some of these results are doubtful; see the notes after them."], "notes_on_the_results": {"doubts": ["On PET-MAD 20 of 56 starts of O3* broke up, so it may split where it reaches the slab, as most of those starts put it in a ready hole in the layer. Its state is only the lowest that stayed whole."]}, "run_times": ["a search for a fragment's layers with the learned potential PET-MAD (104 atoms): 1,546 s on 16 vCPUs (AMD EPYC).", "anneals by molecular dynamics, and relaxations with a learned potential, and not DFT (84 atoms): 80 s on one shared H100.", "relaxations with a learned potential, and not DFT, 2 runs (84 to 87 atoms): 1 to 2 s each on one shared H100.", "rev-vdW-DF2 relaxation of a slab in our DFT code, 9 runs (84 to 87 atoms): 51 to 254 s each on 16 vCPUs (AMD EPYC, Intel Xeon).", "rev-vdW-DF2 single point on a slab in our DFT code, with a search for lower electronic states, 4 runs (84 to 87 atoms): 80 to 385 s each on 16 vCPUs (AMD EPYC, Intel Xeon).", "a search for a fragment's poses with the learned potential PET-MAD (67 atoms): 278 s on 16 vCPUs (AMD EPYC).", "a search for a fragment's poses among spectators with the learned potential PET-MAD (87 atoms): 570 s on 16 vCPUs (AMD EPYC).", "r²SCAN+rVV10 single point on a slab in our DFT code, with a search for lower electronic states, 3 runs (84 to 87 atoms): 145 to 171 s each on 16 vCPUs (AMD EPYC).", "optB88-vdW single point on a slab in our DFT code, with a search for lower electronic states, 3 runs (84 to 87 atoms): 48 to 82 s each on 16 vCPUs (AMD EPYC).", "RPBE single point on a slab in our DFT code, with a search for lower electronic states, 3 runs (84 to 87 atoms): 40 to 50 s each on 16 vCPUs (AMD EPYC).", "rev-vdW-DF2 force constants of an adsorbate by finite differences in our DFT code (87 atoms): 303 s on 16 vCPUs (Intel Xeon).", "rev-vdW-DF2 relaxation with a molecule's height held in our DFT code, with the learned potential PET-MAD choosing the steps, 2 runs (87 atoms): 70 to 121 s each on 16 vCPUs (AMD EPYC)."]}